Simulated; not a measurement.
{"formula": "C20H19NO4S", "space_group": "P1", "property": "refractive index and optical absorption", "method": {"name": "r²SCAN+rVV10 by independent particles, moved to HSE06's gap, without excitons, local fields, phonons or spin–orbit coupling", "program": "dft", "known_error": "In our tests on three crystals of molecules or rare-gas atoms the refractive index was 6 to 9% too high, partly because their relaxed cells are denser than the measured ones."}, "notes": ["Local fields, which are strong in a molecule or a molecular ion, would lower the index most along its bonds, and can halve the birefringence, though they hardly changed a carbonate's.", "The onsets rest on HSE06's gap, which is too narrow in such crystals, and leave out excitons, which lower a real edge and so take back much of that error, or reverse it. In our two tests, that gap lay 0.3 and 0.4 eV above the measured edge of absorption.", "Coordinates of k are in the reciprocal axes of the conventional cell.", "The remaining notes are on the crystal's structure and ground state.", "In a crystal of molecules, the gap in r²SCAN+rVV10 was typically 35 to 45% narrower than by G₀W₀ in our tests."], "caution": "Some of these results are doubtful; see the notes after them.", "structure": {"cell": {"a": 5.396, "b": 7.996, "c": 10.474, "alpha": 99.94, "beta": 104.63, "gamma": 93.65}, "sites": [["C", "1a", 0, 0, 0], ["C", "1a", -0.0016, 0.171, 0.9581], ["C", "1a", 0.0038, 0.4914, 0.8856], ["C", "1a", 0.0498, 0.0102, 0.1518], ["C", "1a", 0.1447, 0.5199, 0.3109], ["C", "1a", 0.1644, 0.2164, 0.8839], ["C", "1a", 0.1669, 0.3762, 0.848], ["C", "1a", 0.1796, 0.5796, 0.447], ["C", "1a", 0.2253, 0.0754, 0.4498], ["C", "1a", 0.3065, 0.1069, 0.2305], ["C", "1a", 0.3248, 0.5744, 0.2474], ["C", "1a", 0.396, 0.6929, 0.522], ["C", "1a", 0.4231, 0.7531, 0.6673], ["C", "1a", 0.5387, 0.6891, 0.3209], ["C", "1a", 0.5635, 0.2612, 0.5928], ["C", "1a", 0.5763, 0.7471, 0.4581], ["C", "1a", 0.5978, 0.2461, 0.451], ["C", "1a", 0.6744, 0.8517, 0.7527], ["C", "1a", 0.829, 0.2851, 0.9918], ["C", "1a", 0.8331, 0.4446, 0.9565], ["H", "1a", -0.0231, 0.4318, 0.2532], ["H", "1a", 0.0111, 0.6167, 0.86], ["H", "1a", 0.0441, 0.8814, 0.1744], ["H", "1a", 0.041, 0.5408, 0.4984], ["H", "1a", 0.1442, 0.9296, 0.9639], ["H", "1a", 0.295, 0.1273, 0.8571], ["H", "1a", 0.2985, 0.4123, 0.7921], ["H", "1a", 0.2976, 0.5266, 0.1409], ["H", "1a", 0.5118, 0.3861, 0.631], ["H", "1a", 0.6121, 0.3693, 0.4206], ["H", "1a", 0.679, 0.733, 0.2725], ["H", "1a", 0.6892, 0.9784, 0.7268], ["H", "1a", 0.693, 0.2483, 0.0452], ["H", "1a", 0.7306, 0.2325, 0.6655], ["H", "1a", 0.7461, 0.8345, 0.5134], ["H", "1a", 0.7043, 0.5341, 0.9846], ["H", "1a", 0.7617, 0.1789, 0.4376], ["H", "1a", 0.838, 0.7894, 0.7309], ["H", "1a", 0.8966, 0.0684, 0.1888], ["O", "1a", 0.0301, 0.9777, 0.4144], ["O", "1a", 0.2478, 0.7217, 0.7172], ["O", "1a", 0.3489, 0.1353, 0.5803], ["O", "1a", 0.4695, 0.1577, 0.1802], ["N", "1a", 0.3586, 0.1434, 0.3703], ["S", "1a", 0.6834, 0.8739, 0.928]], "relaxed_in": "r²SCAN+rVV10", "starting_structure": "a measured one from the Crystallography Open Database"}, "values": {"refractive_index_at_long_wavelengths": 1.74, "electronic_permittivity": 3.02, "refractive_index_at_589_nm": 1.78, "refractive_index_at_589_nm_by_polarisation": {"at 39° from b": 1.64, "at 57° from b": 1.79, "at 33° from c": 1.89}, "birefringence_at_long_wavelengths": 0.23, "birefringence_at_589_nm": 0.255, "abbe_number": 26, "onset_of_direct_absorption_at_1_per_μm_eV": 3.4, "onset_above_band_gap_eV": 0.04, "onset_of_direct_absorption_at_10_per_μm_eV": 4.7, "direct_absorption_at_589_nm_per_μm": 0, "efficiency_of_an_ideal_solar_cell_0.5_μm_thick_by_direct_absorption_percent": 1.1}, "ground_state": {"method": "r²SCAN+rVV10", "program": "dft", "energy_above_hull_meV_per_atom": 190, "magnetic_order": "none"}, "notes_on_the_results": {"notes": ["Every transition is moved up by 0.97 eV, which makes the least direct gap 3.38 eV, as in HSE06. That is also its band gap, to within 0.02 eV.", "The transition across r²SCAN+rVV10's least direct gap, at the zone-boundary point k = (0.5, 0, 0), is weak: its Kane energy 2|p|²/m is 0.04 eV, as a mean over polarisations. The first transition at that point whose mean Kane energy is 1 eV or more lies 2.29 eV higher.", "Some polarisation reaches 1 per μm at 3.38 eV, but from 3.96 to 4.17 eV none does, and only at 4.85 eV do they all. The first polarisation lies at 44° from c and the last at 30° from b, 62° apart. In between, the strongest absorption falls back to 0.00 per μm, at 4.06 eV.", "Up to 10 eV, the mean ε₂, smoothed by 0.1 eV, has peaks of 2.3 at 5.1 eV, 5.4 at 6.4 eV and 1.3 at 7.6 eV.", "A weaker band lies below the main absorption, and the onset at 1 per μm may be either's."]}, "run_times": {"this_property": ["HSE06 single point with band energies (45 atoms, 30 k-points, bands at 6 k-points): 33 s on 32 vCPUs (AMD EPYC).", "r²SCAN+rVV10 single point with independent-particle optics (45 atoms, 54 k-points, 173 bands, k·p interpolation between the k-points): 52 s on 16 vCPUs (AMD EPYC).", "r²SCAN+rVV10 single point with independent-particle optics (45 atoms, 54 k-points, 1 k-point for the optics, 58 empty bands): 37 s on 16 vCPUs (AMD EPYC).", "Together these used 41 vCPU-minutes."]}}